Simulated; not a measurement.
{"formula": "Ba3O(CO4)", "space_group": "I4/mcm", "property": "refractive index and optical absorption", "method": {"name": "r²SCAN by independent particles, moved to HSE06's gap, without excitons, local fields, phonons or spin–orbit coupling", "program": "dft", "known_error": "In our tests on 54 crystals with direct gaps over 1.2 eV, it missed the refractive index measured below the gap by 3% on average, while Abbe numbers were about a quarter too high, and absorption near the edge was often only half the measured."}, "notes": ["The remaining notes are on the crystal's structure and ground state.", "The gap in r²SCAN is typically 20 to 30% too narrow, by our tests."], "caution": "Some of these results are doubtful; see the notes after them.", "values": {"refractive_index_at_long_wavelengths": 1.89, "electronic_permittivity": 3.56, "refractive_index_at_589_nm": 1.91, "birefringence_at_long_wavelengths": 0.0, "birefringence_at_589_nm": 0.001, "abbe_number": 45, "onset_of_direct_absorption_at_1_per_μm_eV": 5.61, "onset_above_band_gap_eV": 0.35, "onset_of_direct_absorption_at_10_per_μm_eV": 6.02, "direct_absorption_at_589_nm_per_μm": 0, "efficiency_of_an_ideal_solar_cell_0.5_μm_thick_by_direct_absorption_percent": 0.0}, "structure": {"cell": {"a": 7.259, "c": 10.525}, "sites": [["Ba", "4a", 0, 0, 0.25], ["Ba", "8h", 0.1813, 0.6813, 0], ["C", "4b", 0, 0.5, 0.25], ["O", "4c", 0, 0, 0], ["O", "16l", 0.1122, 0.6122, 0.3282]], "relaxed_in": "r²SCAN", "starting_structure": "a calculated one from the Alexandria database"}, "ground_state": {"method": "r²SCAN", "program": "dft", "energy_above_hull_meV_per_atom": 57, "magnetic_order": "none"}, "notes_on_the_results": {"notes": ["Every transition is moved up by 1.00 eV, which makes the least direct gap 5.26 eV, as in HSE06. That is also its band gap.", "The transition across r²SCAN's least direct gap, at Γ, is weak: its Kane energy 2|p|²/m is 0.21 eV, as a mean over polarisations (0.31 across c and 0.02 along c). Several states lie at each end, and the Kane energy is summed over those at one end. The first transition at that point whose mean Kane energy is 1 eV or more lies 0.59 eV higher.", "Direct absorption that is under 1 per μm, but can still matter in a thick piece, begins at the least direct gap of 5.26 eV.", "Some polarisation reaches 1 per μm at 5.43 eV, and at 5.79 eV all of them do, a spread of 0.36 eV. By axis, it is first reached at 5.43 eV across c and 5.79 eV along c.", "Up to 12 eV, the mean ε₂, smoothed by 0.1 eV, has peaks of 3.8 at 8.4 eV, 4.5 at 9.4 eV and 4.4 at 10.2 eV.", "Spin–orbit coupling, which is left out, narrows the band gap by 0.06 eV, and may move the onsets by as much.", "The onsets share the error of HSE06's gap. In our tests on crystals other than halides to which it gave 4 to 6 eV, HSE06 missed 14 measured band gaps by 0.4 eV on average, nearly always too narrow, and 28 edges of absorption by as much, either way."]}, "run_times": {"this_property": ["HSE06 single point with band energies (18 atoms, 3×3×3 k-mesh, bands at 5 k-points): 16 s on 16 vCPUs (AMD EPYC).", "r²SCAN single point with independent-particle optics (18 atoms, 75 k-points, 152 bands, k·p interpolation between the k-points): 44 s on 4 vCPUs (AMD EPYC).", "r²SCAN single point with independent-particle optics (18 atoms, 75 k-points, 1 k-point for the optics, 63 empty bands): 17 s on 4 vCPUs (AMD EPYC).", "Together these used 8.3 vCPU-minutes."]}}